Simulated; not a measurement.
{"formula": "MoN", "space_group": "P-6m2", "property": "barrier to an atom's migration", "of": {"atom": "N", "mechanism": "vacancy", "path": "the easiest that leads in all three directions"}, "method": {"name": "r²SCAN in a supercell, on paths from nudged elastic bands in the learned potential PET-MAD", "program": "The DFT code, with UPET 0.3.1 and ASE 3.30 for the paths"}, "notes": ["The barrier is the least energy, above the lowest form of one isolated vacancy, at which the hops that were found join into one network in three directions. The energy to make the vacancy, its binding to other defects, and zero-point motion are left out.", "The supercell has 54 atoms and repeats every 8.5 Å, with the crystal's lattice held. The vacancy is neutral, since the crystal is a metal.", "The potential's own figures and the size corrections come from structures that the learned potential PET-MAD relaxed and DFT didn't. The potential was trained on r²SCAN.", "Each energy has its own size correction, for the strain between the defect and its periodic copies, which the potential finds in a cell of 324 atoms.", "The search follows a limited number of forms and hops, and can miss a lower path.", "Fixed settings of the search for hops, unless a run says otherwise: BFGS relaxes the defect's forms to 0.015 eV/Å or for 150 steps, whichever comes first. Each hop is first relaxed halfway along, in up to 5 of the roomiest ways past the atoms in between. Only hops that may bear on a barrier, and a few more, get a band, by one of those ways. Another way gets one only if its middle lies below that band's top, so a lower way can be missed. A band starts with 5 to 9 images between its ends, and has springs of 1 eV/Å² and the improved tangent. FIRE moves it to 0.3 eV/Å or for 25 steps, and then, with its top image climbing and looser limits for the others, to 0.04 eV/Å or for 80 steps. A band that passes a resting place is split there. A top image that hasn't settled is then moved on its own, by BFGS. A hop is given up if its ends relax to other places, if over 0.12 eV/Å is left on its top image, or if an atom jumps over 2.2 Å between images. In a larger cell BFGS relaxes each form and saddle to 0.01 eV/Å or for 110 steps, with a saddle kept from moving along its band. Any band still running 120 minutes into the search is stopped, and so is any relaxation at 180 minutes.", "Fixed settings of DFT's correction of a hop: it takes up to 10 quasi-Newton steps, which start from the potential's force constants and move no atom over 0.2 Å. They end once the next is predicted to change the energy by under 0.02 eV, or 0.06 after the last that is allowed, and that change is added. A saddle whose first forces reach 0.15 eV/Å (rms) is also tested by a step off it, if any step is left."], "caution": "The crystal's structure or ground state is in some doubt; see the notes after the results.", "values": {"barrier_in_all_three_directions_eV": 2.01, "hops_calculated_in_DFT": [{"between": "two N sites", "length_Å": 2.86, "direction": "along a", "saddle_above_the_lowest_form_eV": 1.67}, {"between": "two N sites", "length_Å": 2.84, "direction": "along c", "saddle_above_the_lowest_form_eV": 2.01}], "neighbours_of_the_moving_atom": {"at_the_limiting_saddle": "3 Mo at 1.87 Å", "nearest_other_atom_there": "N at 3.21 Å", "nearest_Mo_there_had_they_not_moved": "1.65 Å", "nearest_Mo_when_it_is_on_its_lattice_site": "6 at 2.18 Å"}, "size_correction_in_the_barrier_eV": -0.16, "by_the_learned_potential_alone": {"barrier_in_all_three_directions_eV": 2.24, "energies_along_the_limiting_hop_without_size_correction_eV": [0.0, 0.55, 1.8, 2.4, 1.94, 0.62, 0.0], "limiting_hop_bows_by_Å": 0.0}}, "structure": {"cell": {"a": 2.862, "c": 2.84}, "sites": [["Mo", "1a", 0, 0, 0], ["N", "1d", "1/3", "2/3", 0.5]], "relaxed_in": "r²SCAN", "starting_structure": "a calculated one from the Open Quantum Materials Database"}, "ground_state": {"method": "r²SCAN", "program": "dft", "energy_above_hull_meV_per_atom": 140, "magnetic_order": "none"}, "notes_on_the_results": {"notes": ["On the potential's vacancy and saddle, r²SCAN found forces of 0.24 eV/Å (rms). Relaxing them in r²SCAN moved atoms by up to 0.04 Å. That took 2 steps for the vacancy and 1 step for the saddle.", "Of 3 candidate hops, the potential has a finished band for 2. Those with no finished band include one of 4.03 Å along ⟨101⟩, whose roughly relaxed middle lies at 3.73 eV.", "The easiest path, which crosses the crystal in the ab plane, takes 1.67 eV, by a calculation that rests partly on structures which only the potential relaxed.", "In the supercell the potential has 1.78 eV for the saddle that limits its own easiest path, and on the same structures, with no atom moved, a second potential, PET-OMat, has 1.68 eV.", "The remaining notes are on the crystal's structure and ground state.", "Another structure of this formula, a measured one (COD 1532798) in space group P6_3mc, lies 107 meV per atom below the crystal."]}, "run_times": {"this_property": ["The learned potential PET-MAD, relaxations and nudged elastic bands for a vacancy's hops, then single points of the smaller cell in PET-OMat (53 atoms, at least 2 paths, minima and saddles relaxed again with 323 atoms): 2.6 min on 16 vCPUs (AMD EPYC).", "The learned potential PET-MAD, finite-difference Hessian to precondition DFT's steps, 3 runs (53 atoms): 31 to 50 s each on 4 vCPUs, summing to 1.9 min.", "r²SCAN single point, 10 runs (53 atoms, 5×5×5 k-mesh): 24 s to 2.4 min each on 16 vCPUs (AMD EPYC), summing to 11 min.", "Together these used 3.8 vCPU-hours."]}}